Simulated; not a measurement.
{"formula": "Mn2Pd9In", "space_group": "P4/mmm", "property": "orbital make-up of the electronic states", "method": {"name": "r²SCAN, with Löwdin's projections of the states", "program": "our DFT code", "known_error": "In our tests on 61 crystals, our DFT code and VASP agreed within 0.05 eV on a centre and 1 point on a share nine times in ten, but another choice of orbitals often changes a share by 10 to 60% of itself, and typically moves a centre by 0.1 eV, or by 0.3 for an early metal's d and 0.7 for a metal's p."}, "notes": ["Our DFT code projects the states on free atoms' orbitals, made orthogonal by Löwdin's method, and our own script averages over energy, so counts and shares are approximate.", "A shell's centre is the mean energy of the middle 80% of its filled states, over all its element's atoms, and its marks are the means around their 10% and 90% points. Its count includes its share of the bonds, so a formally empty shell has one too.", "Energies are from the Fermi level, and states are counted down to −12 eV, or −17 for In 5s and In 5p. A shell may have gaps between its marks, so its centre is a mean and needn't be a level. Weight in a distant band can pull a mark far out, and the centre too.", "Densities of states are of both spins, and are converged to about 5%, except beside narrow peaks and in dips. Those at the Fermi level are averaged over about 0.1 eV, so beside a steep edge they take in its tail.", "The rest of the states lies in shells that aren't named, such as most elements' outer s, or in no orbital, as between the atoms. Most metals' empty p shells aren't projected on, so their neighbours' counts and shares take in part of that weight.", "These states are calculated without spin–orbit coupling, which would split In 5p.", "The remaining notes are on the crystal's structure and ground state.", "r²SCAN can give a metal moments that are too large, or that the real one lacks, and can choose the wrong order."], "caution": "The crystal's structure or ground state is in some doubt; see the notes after the results.", "values": {"filled_shells": {"Mn 3d": {"electrons_per_atom": 5.4, "centre_eV": -2.87, "lower_mark_eV": -4.6, "upper_mark_eV": -1.0}, "Pd 4d": {"electrons_per_atom": 9.4, "centre_eV": -2.63, "lower_mark_eV": -4.5, "upper_mark_eV": -0.8}, "In 5s": {"electrons_per_atom": 1.1, "centre_eV": -5.93, "lower_mark_eV": -7.9, "upper_mark_eV": -0.6}, "In 5p": {"electrons_per_atom": 1.9, "centre_eV": -3.7, "lower_mark_eV": -5.7, "upper_mark_eV": -1.1}}, "states_at_the_fermi_level_per_eV_per_atom": 0.73, "mean_states_per_eV_per_atom_in_ranges_from_the_fermi_level": {"−1.5 to 0 eV": 1.41, "−0.3 to 0 eV": 0.93, "0 to 0.3 eV": 0.52, "0 to 1.5 eV": 0.29}, "shares_at_the_fermi_level_percent": {"Pd 4d": 77, "Mn 3d": 5, "In 5p": 2, "In 5s": 2, "the rest": 14}, "states_at_the_fermi_level_per_eV_per_atom_of_its_element": {"Mn 3d": 0.2, "Pd 4d": 0.75, "In 5s": 0.14, "In 5p": 0.19}}, "structure": {"cell": {"a": 3.934, "c": 11.795}, "sites": [["Mn", "2g", 0, 0, 0.3357], ["Pd", "1c", 0.5, 0.5, 0], ["Pd", "2e", 0, 0.5, 0.5], ["Pd", "2h", 0.5, 0.5, 0.3371], ["Pd", "4i", 0, 0.5, 0.1733], ["In", "1a", 0, 0, 0]], "relaxed_in": "r²SCAN", "starting_structure": "a calculated one from the Alexandria database"}, "ground_state": {"method": "r²SCAN", "program": "our DFT code", "energy_above_hull_meV_per_atom": 13, "magnetic_order": "ferromagnetic", "kind_of_order_is_decided_in_this_method": false}, "notes_on_the_results": {"notes": ["Within 1.5 eV of the Fermi level the density of states, per eV and atom and averaged over about 0.1 eV, is highest (2.17) at the lower end of that range. Within 1.5 eV of the Fermi level it is lowest (0.17) at +1.35 eV.", "The remaining notes are on the crystal's structure and ground state.", "The magnetic order is undecided, since the lowest states are too close to rank with confidence."]}, "run_times": {"this_property": ["Our DFT code, r²SCAN single point with density of states (12 atoms, 243 k-points, 1,734-point k-mesh for the density of states, spin-polarised): 52 s on 16 vCPUs (AMD EPYC)."]}}